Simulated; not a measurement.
{"formula": "MgTiN2", "space_group": "R-3m", "property": "dielectric response", "method": {"name": "r²SCAN perturbation theory, at 0 K", "program": "dft"}, "notes": ["In our tests on crystals that have gaps under 1.5 eV and no Pb or Bi, the electronic permittivity was up to 40% off.", "The indices and the reflectance, at normal incidence, hold well below the gap and above the vibrations, and the polarisability is by Clausius and Mossotti's relation. A single permittivity is a mean over directions, and the single index and the reflectance follow from the mean electronic permittivity. The principal indices are listed lowest first, and the birefringence is their spread.", "Tensors have x along a and y in the plane of a and b, and a Born tensor is that of the atom at its site's listed position, with a row for each direction of the field.", "The listed frequencies are harmonic, at Γ and transverse, with each degenerate set given once, and a negative one is imaginary. Stability away from Γ wasn't calculated."], "caution": "The crystal's structure or ground state is in some doubt; see the notes after the results.", "values": {"static_permittivity": null, "electronic_permittivity": 9.98, "ionic_permittivity": null, "refractive_index": 3.16, "principal_refractive_indices": [2.609, 3.402, 3.402], "birefringence": 0.792, "reflectance_below_the_gap": 0.27, "electronic_polarisability_Å3_per_formula_unit": 6.99, "static_permittivity_tensor": null, "electronic_permittivity_tensor": [[11.6, 0, 0], [0, 11.6, 0], [0, 0, 6.81]], "born_charges_e": [{"site": "Mg", "mean": 2.29, "tensor": [[1.85, 0, 0], [0, 1.85, 0], [0, 0, 3.18]]}, {"site": "Ti", "mean": 5.64, "tensor": [[7.1, 0, 0], [0, 7.1, 0], [0, 0, 2.73]]}, {"site": "N", "mean": -3.97, "tensor": [[-4.47, 0, 0], [0, -4.47, 0], [0, 0, -2.96]]}], "infrared_active_frequencies_cm-1": [-51, 329, 380, 519], "permittivity_that_each_adds": null, "other_optical_frequencies_cm-1": [487, 697], "highest_polar_longitudinal_frequency_cm-1": 710}, "structure": {"cell": {"a": 3.01, "c": 14.938}, "sites": [["Mg", "3a", 0, 0, 0], ["Ti", "3b", 0, 0, 0.5], ["N", "6c", 0, 0, 0.2431]], "relaxed_in": "r²SCAN", "starting_structure": "a calculated one from the Materials Project"}, "ground_state": {"method": "r²SCAN", "program": "dft", "energy_above_hull_meV_per_atom": 0, "magnetic_order": "none"}, "notes_on_the_results": {"notes": ["The static permittivity is too unsure to count as a result. A vibration at Γ is imaginary, at 51i cm⁻¹, so in r²SCAN the crystal would distort, unless zero-point motion or heat holds it. The ions' response holds only at a minimum. Moving the atoms along the vibration at 51i cm⁻¹ would lower the space group to Cm or C2, or further, depending on how its components are combined. From the electrons and the real vibrations alone, the static permittivity would be 31.3 in the plane of a and b and 21.7 along c, with a mean of 28.1.", "The lowest optical vibration's kinetic energy is 52% Ti, 31% N and 17% Mg, and the highest one's 100% N.", "The structure's symmetry forbids piezoelectricity.", "The remaining notes are on the crystal's structure and ground state.", "Learned potentials relaxed some other structures of this formula and put them higher, and DFT didn't calculate them, so one may still be lower.", "At its size, the gap in r²SCAN is typically 20 to 40% too narrow, by our tests, and can be under half the real one."], "on_the_method": {"known_error": "In our tests against measurements, in r²SCAN, electronic permittivities over 5, in transition metals' compounds, were typically 16% too high (12 crystals)."}}, "run_times": {"this_property": ["r²SCAN DFPT Γ-point phonons, permittivity and Born charges with their ground state (4 atoms, 392 k-points, 392-point k-mesh for the field's response in a reduced basis): 94 s on 4 vCPUs (AMD EPYC)."]}}